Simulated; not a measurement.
{"formula": "Ti3ZnIn", "space_group": "C2/m", "property": "electric field gradients and quadrupole couplings", "method": {"name": "r²SCAN", "program": "dft", "known_error": "In our tests on 74 crystals, none a known magnet or with a U, 83 quadrupole couplings lay typically 10% from the measured ones, but small ones can be far off, and in four salts with nearly degenerate d orbitals Fe's Mössbauer splittings were mostly 1.6 to 3 times too large."}, "notes": ["The gradients are for atoms at rest. Vzz is the tensor's principal value of largest size. A coupling is the size of eQVzz/h, for the isotope's tabulated quadrupole moment Q (Stone, IAEA, INDC(NDS)-0833, 2021). A site's number counts its element's sites in the structure's order.", "Spin–orbit coupling is left out, which can move the gradients at and beside In. In our tests it moved some heavy elements' by next to nothing, and Bi's in Bi₂Se₃ by over half.", "The gradients are those of the magnetic state, whose order, uneven filling of the orbitals or slight distortion can give a site a gradient or an asymmetry that the structure's symmetry forbids. Where it makes a site's atoms differ, the largest is given. An NQR line leaves out the hyperfine field of that order, which would split it.", "The remaining notes are on the crystal's structure and ground state.", "r²SCAN can give a metal moments that are too large, or that the real one lacks, and can choose the wrong order."], "caution": "Some of these results are doubtful; see the notes after them.", "structure": {"cell": {"a": 13.683, "b": 4.512, "c": 5.685, "beta": 96.53}, "sites": [["Ti", "4i", -0.0031, 0, 0.2419], ["Ti", "4i", 0.2032, 0, 0.6658], ["Ti", "4i", 0.3984, 0, 0.049], ["Zn", "4i", 0.1946, 0, 0.1403], ["In", "4i", 0.3987, 0, 0.5464]], "relaxed_in": "r²SCAN", "starting_structure": "a calculated one from the Alexandria database"}, "values": {"sites": {"Ti1": {"Vzz_1e21_V_per_m2": -0.79, "asymmetry": 0.42, "isotope": "49Ti", "quadrupole_coupling_size_MHz": 4.69, "highest_NQR_line_MHz": 0.987}, "Ti2": {"Vzz_1e21_V_per_m2": -2.46, "asymmetry": 0.58, "isotope": "49Ti", "quadrupole_coupling_size_MHz": 14.7, "highest_NQR_line_MHz": 3.04}, "Ti3": {"Vzz_1e21_V_per_m2": 1.94, "asymmetry": 0.57, "isotope": "49Ti", "quadrupole_coupling_size_MHz": 11.6, "highest_NQR_line_MHz": 2.4}, "Zn": {"Vzz_1e21_V_per_m2": -2.06, "asymmetry": 0.73, "isotope": "67Zn", "quadrupole_coupling_size_MHz": 6.08, "highest_NQR_line_MHz": 1.68}, "In": {"Vzz_1e21_V_per_m2": 7.61, "asymmetry": 0.18, "Vzz_axis": "along a (along its bonds to In and Ti)", "isotope": "115In", "quadrupole_coupling_size_MHz": 142, "highest_NQR_line_MHz": 23.6}}}, "ground_state": {"method": "r²SCAN", "program": "dft", "energy_above_hull_meV_per_atom": 72, "magnetic_order": "antiferromagnetic"}, "notes_on_the_results": {"notes": ["By Löwdin's projections, In's p orbital along the axis of Vzz holds 0.90 electrons, and the two across it 1.04 each on average. These counts move charge from anions to cations, so they compare only between sites with like neighbours, and to about 0.03 electron. In our tests an imbalance of under 0.2 electron followed the gradient poorly.", "At Ti1, Ti2, Ti3 and Zn, a coarser mesh of k-points may change the gradient by up to a quarter, or by 0.04 × 10²¹ V/m² where it is small.", "The remaining notes are on the crystal's structure and ground state.", "The crystal's relaxation moved far from the starting structure."]}, "run_times": {"this_property": ["r²SCAN single point with electric field gradients, 2 runs (20 atoms, spin-polarised): 2.3 min (288 k-points) and 3.1 min (588 k-points) on 16 vCPUs (Intel Xeon).", "r²SCAN single point (20 atoms, 288 k-points, spin-polarised): 3.8 min on 16 vCPUs (Intel Xeon).", "Together these used 2.4 vCPU-hours."]}}